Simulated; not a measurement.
{"formula": "Ag2Al2TeS3", "space_group": "C2", "property": "refractive index and optical absorption", "method": {"name": "r²SCAN by independent particles, moved to HSE06's gap, without excitons, local fields, phonons or spin–orbit coupling", "program": "dft", "known_error": "In our tests on 54 crystals with direct gaps over 1.2 eV, it missed the refractive index measured below the gap by 3% on average, while Abbe numbers were about a quarter too high, and absorption near the edge was often only half the measured."}, "notes": ["If p, d or f levels of Te form a band edge, spin–orbit coupling mixes them, which can shrink the spread between polarisations.", "The onsets share the error of HSE06's gap. In our tests on 80 compounds of Cu or Ag, HSE06 missed the measured gap by 0.35 eV on average, and was usually too narrow.", "The remaining notes are on the crystal's structure and ground state.", "r²SCAN puts Cu's and Ag's filled d levels too high, so such a compound's gap is typically 0.6 to 1.1 eV too narrow, and can close."], "caution": "Some of these results are doubtful; see the notes after them.", "structure": {"cell": {"a": 12.043, "b": 5.796, "c": 6.028, "beta": 117.45}, "sites": [["Ag", "4c", 0.1412, 0, 0.8708], ["Al", "4c", 0.1313, 0.544, 0.3967], ["Te", "2a", 0, 0.3008, 0], ["S", "2b", 0, 0.7446, 0.5], ["S", "4c", 0.2496, 0.2874, 0.6989]], "relaxed_in": "r²SCAN", "starting_structure": "a calculated one from the Open Quantum Materials Database"}, "values": {"refractive_index_at_long_wavelengths": 2.4, "electronic_permittivity": 5.75, "refractive_index_at_589_nm": 2.54, "refractive_index_at_589_nm_by_polarisation": {"along a": 2.49, "along b": 2.53, "perpendicular to the ab plane": 2.59}, "birefringence_at_long_wavelengths": 0.082, "birefringence_at_589_nm": 0.092, "abbe_number": null, "onset_of_direct_absorption_at_1_per_μm_eV": 2.79, "onset_above_band_gap_eV": 0.19, "onset_of_direct_absorption_at_10_per_μm_eV": 3.85, "direct_absorption_at_589_nm_per_μm": 0, "efficiency_of_an_ideal_solar_cell_0.5_μm_thick_by_direct_absorption_percent": 7.2}, "ground_state": {"method": "r²SCAN", "program": "dft", "energy_above_hull_meV_per_atom": 49, "magnetic_order": "none"}, "notes_on_the_results": {"notes": ["Every transition is moved up by 0.53 eV, which makes the least direct gap 2.64 eV, as in HSE06. The band gap in HSE06 is 2.60 eV, and without phonons nothing is absorbed between the two.", "The transition across r²SCAN's least direct gap, at Γ, is allowed: its Kane energy 2|p|²/m is 2.09 eV, as a mean over polarisations.", "Some polarisation reaches 1 per μm at 2.66 eV, and at 3.07 eV all of them do, a spread of 0.41 eV. The first polarisation lies at 45° from a and the last at 15° from c, 88° apart.", "Up to 10 eV, the mean ε₂, smoothed, has a peak of 8.3 at 5.4 eV.", "The mean index rises by 0.1283 from 656 to 486 nm, for an Abbe number of 12.0, which doesn't count, since the crystal absorbs at or near those wavelengths.", "Sunlight (AM1.5G) offers 5.0 mA/cm² above the band gap of 2.60 eV, of which a film 500 nm thick on a mirror, with no reflection at its front, absorbs 3.4. With only the radiative loss of a perfect absorber with that gap, a film's efficiency would be 7.2%.", "Spin–orbit coupling, which is left out, narrows the least direct gap by 0.06 eV, and may move the onsets by as much."]}, "run_times": {"this_property": ["HSE06 single point with band energies (8 atoms, 60 k-points, bands at 3 k-points): 30 s on 16 vCPUs (AMD EPYC).", "r²SCAN single point with independent-particle optics, 2 runs (8 atoms, 96 k-points): 9 s (1 k-point for the optics, 15 empty bands) and 2.2 min (36 empty bands) on 4 vCPUs (AMD EPYC).", "Together these used 18 vCPU-minutes."]}}